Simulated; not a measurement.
{"formula": "Ce6SbS12", "space_group": "R-3", "property": "magnetic ground state among collinear orders", "method": {"name": "r²SCAN+rVV10", "program": "dft", "known_error": "On compounds of Ce, Yb and the actinides in our tests, it told rightly whether a magnet has a net moment or is an antiferromagnet in 29 of 41, and gave moments to 30 of 43 that have no magnetic order. Its competing phases and elements may have used any of our builds. Put on one zero, their energies agreed within 0.13 meV per atom in nine of ten, but about one magnetic run in fifty ended in another state."}, "notes": ["The moments are spins alone, and a site's is that within a sphere whose radius is about 0.4 of its atom's shortest bond.", "A label such as S1 counts that element's sites, in the structure's order.", "The values with spin–orbit coupling rest on a further run, with no atom moved and the spins started along c. All the others leave it out. A small change in Ce's spin doesn't show that the coupling matters little.", "r²SCAN leaves the 4f electron of trivalent Ce at the Fermi level, which can make an insulator a metal. A partly filled 4f shell has several states in r²SCAN, and a calculation can end in one that is up to 0.1 eV per atom above the lowest.", "r²SCAN+rVV10 can give a metal moments that are too large, or that the real one lacks, and can choose the wrong order.", "The moment on Ce is the spin alone, without the orbital moment, which opposes the spin and is usually larger."], "caution": "Some of these results are doubtful; see the notes after them.", "structure": {"cell": {"a": 12.15, "c": 11.392}, "sites": [["Ce", "18f", 0.0493, 0.2683, 0.6446], ["Sb", "3a", 0, 0, 0], ["S", "18f", 0.0342, 0.2193, 0.3971], ["S", "18f", 0.0561, 0.2059, 0.887]], "relaxed_in": "r²SCAN+rVV10", "starting_structure": "a calculated one from the Alexandria database"}, "values": {"magnetic_order": "antiferromagnetic", "kind_of_order_is_decided_in_this_method": false, "net_moment_μB_per_formula_unit": 0.0, "site_moments_μB": {"Ce": [0.72, -0.72], "S1": [0.02, -0.02]}, "with_spin_orbit": {"sizes_of_spin_moments_μB": {"Ce": 0.7}}, "without_it_on_the_same_k_points": {"sizes_of_spin_moments_μB": {"Ce": 0.72}}, "list_of_orders": [{"order": "the ground state's order (spins opposed in 1/6 of the Ce–Ce pairs at 4.34 Å, 1/3 at 4.57 Å and 2/3 at 5.21 Å)", "energy_meV_per_magnetic_atom": -7.9}, {"order": "spins opposed in 1/3 of the Ce–Ce pairs at 4.34 Å, all at 4.57 Å and 2/3 at 5.21 Å", "energy_meV_per_magnetic_atom": -7.2}, {"order": "spins opposed in half of the Ce–Ce pairs at 4.34 Å, all at 4.57 Å and 2/3 at 5.21 Å", "energy_meV_per_magnetic_atom": -6.7}, {"order": "spins opposed in half of the Ce–Ce pairs at 4.34 Å, 2/3 at 4.57 Å and 2/3 at 5.21 Å", "energy_meV_per_magnetic_atom": -6.2}, {"order": "spins opposed in all of the Ce–Ce pairs at 4.34 Å, all at 4.57 Å and none at 5.21 Å", "energy_meV_per_magnetic_atom": -5.4}, {"order": "parallel spins", "energy_meV_per_magnetic_atom": 0}]}, "ground_state": {"method": "r²SCAN+rVV10", "program": "dft", "energy_above_hull_meV_per_atom": 48}, "notes_on_the_results": {"notes": ["By their coarse meshes of k-points, the list's energies can be several meV off.", "The magnetic order is undecided, since the lowest states are too close to rank with confidence. One of them has a net moment of 1.4 μB per formula unit, and the values are for another. Spins are opposed in 1/6 of the Ce–Ce pairs at 4.34 Å and in 1/3 at 4.46 Å.", "This is the lowest state found from 15 collinear starts. The list's distances and energies, per Ce, are from rougher runs with fewer k-points, on the structure relaxed from parallel spins. With the full k-points, and relaxed only where that promised a gain, this state lies 7.7 meV per Ce below parallel spins. Relaxing this order promised next to no gain, so its structure is the one to which the parallel start relaxed. The list leaves out further states, from −6.0 up."]}}